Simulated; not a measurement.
{"formula": "Ru3IrO8", "space_group": "Immm", "property": "electron–phonon coupling and superconductivity", "method": {"name": "An attempt at harmonic phonons and their coupling to the electrons by linear response in r²SCAN, without spin–orbit coupling, and then at the isotropic Eliashberg equations, with an assumed μ* of 0.13, the conventional value (arXiv:cond-mat/9604124), which we take at the phonons' root mean square energy", "program": "dft", "known_error": "In our tests on 39 superconductors it gave 0.3 to 5.5 times the measured transition temperature, and typically 1.3 times, on 20 its λ was typically 1.5 times the value inferred from experiment, and a few metals that hardly superconduct, or don't, got transitions of up to 12 K."}, "notes": ["Spin–orbit coupling is left out, which may matter with Ir.", "The remaining notes are on the crystal's structure and ground state.", "Without a U, r²SCAN can turn an insulating oxide or halide with moments into a metal.", "The magnetic orders were compared without spin–orbit coupling, which is strong on Ru, and can change which is lowest.", "r²SCAN can give a metal moments that are too large, or that the real one lacks, and can choose the wrong order."], "caution": "Some of these results are doubtful; see the notes after them.", "structure": {"cell": {"a": 6.259, "b": 6.347, "c": 6.341}, "sites": [["Ru", "2a", 0, 0, 0], ["Ru", "4f", 0.2507, 0.5, 0], ["Ir", "2b", 0, 0.5, 0.5], ["O", "4i", 0, 0, 0.3058], ["O", "4j", 0.5, 0, 0.3061], ["O", "8n", 0.2496, 0.1941, 0]], "relaxed_in": "r²SCAN", "starting_structure": "an ordered model of a disordered alloy, made by putting other elements into a structure from the Materials Project or the Crystallography Open Database and relaxing it with the learned potential PET-OMat"}, "values": {"electron_phonon_coupling_lambda": null, "superconducting_temperature_K": null}, "ground_state": {"method": "r²SCAN", "program": "dft", "energy_above_hull_meV_per_atom": 0, "magnetic_order": "ferrimagnetic"}, "notes_on_the_results": {"notes": ["No value is given. The ground state has moments, which a run in PBEsol didn't keep, and this calculation is of the crystal without them.", "The run's numbers follow all the same. They may be far off.", "The DFT code relaxed the crystal again in r²SCAN, where its volume is 0.5% smaller. Linear response gave its harmonic phonons and their coupling to the electrons, on a mesh that stands for a supercell 13 Å wide. The electrons' smearing of 0.4 eV, with which the phonons were calculated, can hide a weak charge-density wave.", "Coupling: λ = 0.18, with 0.34 states per eV per atom at r²SCAN's Fermi level. The density of states is averaged over much less than 0.1 eV, and a mean over that range differs from it. The phonons that couple have a logarithmic mean of 47.6 meV and a root mean square of 59.1 meV, so λ⟨ω²⟩ = 615 meV². That product goes inversely as the mass of the atoms that move, so it weighs light atoms most, and compares the strength of scattering only between crystals of like masses. The highest phonon is 90.4 meV.", "Phonons under 54.9 meV give half of λ. By wavevector, the 43% of the zone that couples most strongly gives half. The three lowest of the 36 branches give 8%. By the atoms that move, Ru gives 0.04, Ir gives 0.01 and O gives 0.12.", "Transition: the isotropic Eliashberg equations give none down to 0.1 K with an assumed repulsion of μ* = 0.13, or even 0.10.", "The coupling makes the electrons 1 + λ = 1.18 times as heavy, and with that their heat capacity over the temperature is γ = 11.45 mJ/(mol K²) per formula unit. The bands alone give a plasma energy of E = 3.3 eV and a Fermi speed of v = 0.35 × 10⁶ m/s, in the mean over directions. With no isotropic transition, no gap, penetration depth or coherence length is given.", "With an eighth of the points on the mesh for the Fermi surface, λ comes out 3% higher. The full mesh's density of states is within 3% of the converged one. The phonons' own mesh wasn't refined. The phonons were calculated directly at only some of the wavevectors that would double the primitive cell, so an instability there could be missed. They are only interpolated at q = (0, 0.5, 0.5) and q = (0.5, 0.5, 0) in the reciprocal axes of the cell that is given."]}, "run_times": {"this_property": ["r²SCAN single point, 2 runs (12 atoms): 7 s (72 k-points) and 15 s (9×9×9 k-mesh) on 4 vCPUs (AMD EPYC).", "r²SCAN relaxation (12 atoms, 288 k-points, 5 steps): 9 s on 16 vCPUs (AMD EPYC).", "r²SCAN DFPT electron–phonon coupling with its ground state, Boltzmann resistivity and Eliashberg equations (12 atoms, 432 k-points, 16-point q-mesh, 8,192-point fine k- and q-mesh): 2.5 h on 60 vCPUs (AMD EPYC).", "Together these used 149 vCPU-hours."]}}